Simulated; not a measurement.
{"formula": "Pu2O2Cl5", "space_group": "Cmmm", "property": "plasma frequency and Fermi velocity", "method": {"name": "r²SCAN+U (U = 1 eV on Pu)", "program": "The DFT code and BoltzTraP2 26.3.1", "known_error": "In our tests on 28 metals, its plasma frequencies missed the measured ones by 13% in the median and were mostly too high, most of all in the magnets Fe and FeSn, at 1.7 and 2.6 times the measured."}, "notes": ["BoltzTraP2 interpolated the bands from 384 irreducible k-points. The sums over the Fermi surface are at 300 K, without spin–orbit coupling. The plasma frequency is Drude's, unscreened. All electrons are taken to have one mean free path λ, which isn't calculated. Correlations that make electrons heavier are left out.", "In reality an actinide's 5f bands are much changed by spin–orbit coupling and by correlation, which are left out, so these figures are only a rough guide wherever those bands reach the Fermi level.", "These figures depend on the U, and this method can leave a real Mott insulator metallic.", "These are the figures of the magnetic order that is given, and can change much with that order.", "The remaining notes are on the crystal's structure and ground state.", "r²SCAN+U can choose the wrong magnetic order, or give one to a crystal that really has none."], "caution": "Some of these results are doubtful; see the notes after them.", "structure": {"cell": {"a": 8.363, "b": 14.096, "c": 4.092}, "sites": [["Pu", "4i", 0, 0.1937, 0], ["O", "4j", 0, 0.1937, 0.5], ["Cl", "2a", 0, 0, 0], ["Cl", "8p", 0.1866, 0.3555, 0]], "relaxed_in": "r²SCAN+U (U = 1 eV on Pu)", "starting_structure": "a calculated one, made by putting other elements into a structure from the Materials Project or the Crystallography Open Database and relaxing it with the learned potential PET-OMat"}, "values": {"plasma_frequency_eV": 1.98, "rms_fermi_velocity_1e5_m_per_s": 9.13, "resistivity_times_mean_free_path_1e-16_ohm_m2": 114, "lowest_plasma_frequency_eV": 0.06, "highest_plasma_frequency_eV": 3.43, "resistivity_times_mean_free_path_along_best_axis_1e-16_ohm_m2": 38.1, "resistivity_times_mean_free_path_along_worst_axis_1e-16_ohm_m2": null, "spin_polarisation_of_current_percent": 100}, "ground_state": {"method": "r²SCAN+U", "program": "dft", "energy_above_hull_meV_per_atom": 71, "magnetic_order": "ferromagnetic", "kind_of_order_is_decided_in_this_method": false}, "notes_on_the_results": {"notes": ["The plasma frequency is 3.43 eV along c, 0.09 along b and 0.06 along a, with a root mean square of 1.98.", "The resistivity times λ is 38.1 × 10⁻¹⁶ Ω m² along c, 51000 along b and over 100000 along a, with a harmonic mean of 114. A product of over 999 isn't given as a value, since it is only rough, and the k-mesh's noise can make it far too low.", "The mean plasma frequency is 1.98 eV for the majority spin and 0.00 eV for the minority spin, which add in squares. In these sums the two spins have 0.05 and 0.00 states per eV and atom. With one relaxation time, the current's spin polarisation is 100%, in favour of the majority spin.", "A plasma frequency under 0.2 eV may be mostly the k-mesh's noise.", "Its free electrons move almost only along one direction. Such a metal often opens a gap by a Peierls distortion, which needs a larger cell or less symmetry than the relaxation allows.", "The remaining notes are on the crystal's structure and ground state.", "The ground state's moments on plutonium are the spins alone, without the orbital moments that spin–orbit coupling brings. The real moments on plutonium, and their order, may be quite different, or they may vanish.", "The magnetic order is undecided, since the lowest states are too close to rank with confidence.", "An order of the f orbitals shifts atoms by up to 0.03 Å, which is averaged out in the structure that is given.", "The crystal comes out as a metal with its U, which suits insulators: a U favours moments, and an order of charges or orbitals that would open a gap can be missed."]}, "run_times": {"this_property": ["r²SCAN+U single point with band energies, 5 runs (9 atoms, 360 k-points, spin-polarised): from 2.2 min (bands at 63 k-points) to 2.9 min (bands at 152 k-points) on 16 vCPUs (Intel Xeon), summing to 12 min.", "BoltzTraP2, band interpolation and Boltzmann transport, 3 runs (9 atoms, 2 bands): from 2 s (384 irreducible k-points) to 3 s (152 irreducible k-points) on 4 vCPUs, summing to 8 s.", "Together these used 3.2 vCPU-hours."]}}